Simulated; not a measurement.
{"formula": "SmCoSi", "space_group": "P4/nmm", "property": "magnetic ground state among collinear orders", "method": {"name": "r²SCAN", "program": "our DFT code", "known_error": "On metals of V to Ni other than oxides and halides in our tests, it told rightly whether a magnet has a net moment or is an antiferromagnet in 82 of 96, made strong magnets' net moments 14% too large on average, and gave moments to 13 of 22 that have no magnetic order. Its competing phases and elements may have used one too. Put on one zero, their energies agreed within 0.13 meV per atom in nine of ten, but about one magnetic run in fifty ended in another state."}, "notes": ["The moments are spins alone, and a site's is that within a sphere whose radius is about 0.4 of its atom's shortest bond.", "Sm is calculated as trivalent, with its 4f electrons held in the core, so their moment and levels are left out. Its PAW file is pslibrary's, regenerated with an added f projector that was set by agreement with VASP.", "r²SCAN can give a metal moments that are too large, or that the real one lacks, and can choose the wrong order."], "caution": "Some of these results are doubtful; see the notes after them.", "values": {"magnetic_order_without_4f_moments": "antiferromagnetic", "kind_of_order_is_decided_in_this_method": true, "net_moment_without_4f_moments_μB_per_formula_unit": 0.0, "site_moments_without_4f_moments_μB": {"Co": [0.9, -0.9]}, "list_of_orders": [{"order": "the ground state's order (spins opposed in half of the Co–Co pairs at 2.85 Å and none at 6.77 Å)", "energy_meV_per_magnetic_atom": -4.1}, {"order": "spins opposed in half of the Co–Co pairs at 2.85 Å and half at 6.77 Å", "energy_meV_per_magnetic_atom": -1.5}, {"order": "parallel spins (0.6 μB on Co)", "energy_meV_per_magnetic_atom": 0}, {"order": "spins opposed in half of the Co–Co pairs at 2.85 Å and all at 6.77 Å", "energy_meV_per_magnetic_atom": 0.3}, {"order": "spins opposed in all of the Co–Co pairs at 2.85 Å and none at 6.77 Å (0.7 μB on Co)", "energy_meV_per_magnetic_atom": 69}]}, "structure": {"origin_choice": 2, "cell": {"a": 4.03, "c": 6.784}, "sites": [["Sm", "2c", 0.25, 0.25, 0.3116], ["Co", "2a", 0.75, 0.25, 0], ["Si", "2c", 0.25, 0.25, 0.8243]], "relaxed_in": "r²SCAN", "starting_structure": "a calculated one from the Materials Project"}, "measured": ["The measured magnetic order of its Sm atoms is antiferromagnetic, by magnetic susceptibility, at low temperature (Welter et al., Journal of Alloys and Compounds, 1994). The calculation holds the 4f electrons of Sm in the core, and so leaves out their moments.", "A real order can be non-collinear, or repeat over a longer distance than any of the few arrangements that are calculated."], "ground_state": {"method": "r²SCAN", "program": "our DFT code", "energy_above_hull_meV_per_atom": 0}, "notes_on_the_results": {"notes": ["By their coarse meshes of k-points, the list's energies can be several meV off.", "Learned potentials relaxed some other structures of this formula and put them higher, and DFT didn't calculate them, so one may still be lower.", "Spins are opposed in half of the Co–Co pairs at 2.85 Å and in all at 4.03 Å. The spins form alternating (110) layers, 2.8 Å apart.", "This is the lowest state found from 11 collinear starts. The list's distances and energies, per Co, are from rougher runs with fewer k-points, on the structure relaxed from parallel spins. With the two compared states relaxed and with the full k-points, this state lies 13.2 meV per Co below parallel spins. The list leaves out further states, from +1.1 up.", "In its magnetic order, a distortion strains the crystal by up to 0.9%, which is averaged out in the structure that is given."]}}